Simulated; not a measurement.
{"formula": "CsSnI3", "space_group": "Pnma", "property": "the gap in a hybrid whose exact exchange follows the crystal's screening at every distance", "method": {"name": "a range-separated dielectric-dependent hybrid, starting from the crystal as relaxed in r²SCAN+rVV10", "program": "dft", "run_in": "DD-RSH-CAM with spin–orbit coupling", "in_general": "DD-RSH-CAM (Chen et al., 2018, Phys. Rev. Materials 2, 073803) has full exact exchange at short range, and at long range a share 1/ε∞, by r²SCAN. Elements beyond Ni bring spin–orbit coupling, except beside some lanthanides. Zero-point motion is omitted. On 37 semiconductors without O or Cu, at measured cells, its mean error was 0.16 eV, and plain HSE06's 0.22. Many oxides' gaps are 0.5 to 1 eV too wide. The DFT code gives the permittivity, the screening and the levels. Our own scripts fit the range, and find the band edges, taking levels between the k-mesh's points from a like hybrid of shorter range.", "caveats": ["Two forms have this group. This is the black perovskite, and the yellow form is calculated apart."]}, "values": {"band_gap_by_DD-RSH-CAM_in_eV": 0.97, "excess_of_the_least_direct_gap_over_the_band_gap_by_DD-RSH-CAM_in_eV": 0, "electronic_permittivity_by_r²SCAN": 6.8, "inverse_range_of_the_screening_in_Å⁻¹": 1.05}, "structure": {"cell": {"a": 8.816, "b": 12.326, "c": 8.381}, "sites": [["Cs", "4c", 0.07, 0.25, 0.526], ["Sn", "4a", 0, 0, 0], ["I", "4c", 0.0018, 0.25, 0.0623], ["I", "8d", 0.1992, 0.5311, 0.3055]], "relaxed_in": "r²SCAN+rVV10", "starting_structure": "a calculated one from the Materials Project"}, "notes_on_the_results": {"notes": ["The DFT code calculated the crystal as relaxed in r²SCAN+rVV10, with no atom moved, and made its orbitals self-consistent in the dielectric-dependent hybrid DD-RSH-CAM. Here its share of exact exchange falls from 100% at short range to 14.7% at long range, and the rest is PBE's. The share is half way down when two electrons are 0.45 Å apart.", "The share at long range is the inverse of the electronic permittivity, which by perturbation theory in r²SCAN is 6.80, the mean of the principal values 6.43, 6.62 and 7.35.", "The inverse range, μ = 1.05 Å⁻¹, is fitted to the screening, as calculated at 2050 wavevectors in the random-phase approximation on r²SCAN's bands.", "Band gap in DD-RSH-CAM, with spin–orbit coupling: 0.97 eV, direct, at Γ. Without the coupling the band gap is 1.28 eV. The change that the coupling makes was found on a coarser k-mesh."]}, "run_times": {"this_calculation": ["r²SCAN DFPT permittivity and Born charges with their ground state (20 atoms, 24 k-points, 180-point k-mesh for the density and further k-points of its own for the field's response): 8.3 min on 16 vCPUs (AMD EPYC).", "RPA@r²SCAN dielectric matrix at one q-point with its ground state (20 atoms, 1 k-point, 3,799 empty bands, 100 eV screening cutoff): 3.9 min on 16 vCPUs (Intel Xeon).", "DD-RSH-CAM single point, 2 runs (20 atoms): 73 s (4 k-points) and 1.8 min (12 k-points) on 32 vCPUs (AMD EPYC).", "DD-RSH-CAM's screened stand-in single point with band energies, 2 runs (20 atoms, bands at 4 k-points): 5.6 min (4 k-points) and 8.3 min (12 k-points) on 32 vCPUs (Intel Xeon).", "r²SCAN+SOC single point with band energies (20 atoms, 18 k-points, with a search for the band edges over many further k-points): 36 s on 16 vCPUs (AMD EPYC).", "DD-RSH-CAM+SOC single point (20 atoms, 4 k-points): 9.9 min on 32 vCPUs (AMD EPYC).", "Together these used 18 vCPU-hours."]}}